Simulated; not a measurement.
{"formula": "CaMn6SiO12", "space_group": "I4_1/acd", "property": "orbital make-up of the electronic states", "method": {"name": "r²SCAN+U (U = 1.7 eV on Mn), with Löwdin's projections of the states", "program": "our DFT code", "known_error": "In our tests on eleven compounds of Cr to Ni, VASP's U, which acts on other orbitals than our DFT code's, gave the d states 1 to 9 points more of the valence edge, in one made the lowest empty state another band's, and moved the d states' centre up by up to 0.4 eV and the anion's p down by up to 0.6 in the five where those were compared, while another choice of orbitals often changes a share by 10 to 60% of itself."}, "notes": ["Our DFT code projects the states on free atoms' orbitals, made orthogonal by Löwdin's method, and our own script averages over energy, so counts and shares are approximate.", "A shell's centre is the mean energy of the middle 80% of its filled states, over all its element's atoms, and its marks are the means around their 10% and 90% points. Its count includes its share of the bonds, so a formally empty shell has one too.", "What a shell has below the lowest energy that is counted, as in the 2s bands of N, O and F, is left out, so its count can be short.", "Energies are from the valence-band top, and states are counted down to −12 eV. A shell may have gaps between its marks, so its centre is a mean and needn't be a level. Weight in a distant band can pull a mark far out, and the centre too.", "The U lowers the filled states of the shell that it acts on and raises the empty ones, so these figures depend on its size.", "The shares of the highest filled and the lowest empty state are means over any states that are degenerate with them. Those within 0.3 eV can differ, since a flatter band nearby can outweigh that state.", "The rest of the states lies in shells that aren't named, such as most elements' outer s, or in no orbital, as between the atoms. Most metals' empty p shells aren't projected on, so their neighbours' counts and shares take in part of that weight.", "The empty d shell of Ca is projected on for the shares, and not for the counts.", "The d shell of Ca is wide enough to take in part of the neighbours' states, so its weight in the filled states can be too high.", "The remaining notes are on the crystal's structure and ground state.", "In our tests on oxides, the gap in r²SCAN with a U missed measured ones by 0.5 eV on average, and was about as often too wide as too narrow.", "r²SCAN+U can choose the wrong magnetic order, or give one to a crystal that really has none."], "caution": "The crystal's structure or ground state is in some doubt; see the notes after the results.", "structure": {"origin_choice": 2, "cell": {"a": 9.495, "c": 18.913}, "sites": [["Ca", "8b", 0, 0.25, 0.125], ["Mn", "16c", 0, 0, 0], ["Mn", "16e", 0.0282, 0, 0.25], ["Mn", "16f", 0.2373, 0.4873, 0.125], ["Si", "8a", 0, 0.25, 0.375], ["O", "32g", 0.0818, 0.1376, 0.9247], ["O", "32g", 0.1161, 0.0958, 0.698], ["O", "32g", 0.1416, 0.0798, 0.0566]], "relaxed_in": "r²SCAN+U (U = 1.7 eV on Mn)", "starting_structure": "a measured one from the Crystallography Open Database"}, "values": {"filled_shells": {"Mn 3d": {"electrons_per_atom": 4.9, "centre_eV": -3.97, "lower_mark_eV": -6.1, "upper_mark_eV": -1.5}, "Si 3p": {"electrons_per_atom": 0.9, "centre_eV": -5.78, "lower_mark_eV": -7.0, "upper_mark_eV": -3.1}, "O 2p": {"electrons_per_atom": 5.1, "centre_eV": -3.82, "lower_mark_eV": -6.3, "upper_mark_eV": -1.5}}, "shares_within_0.3_eV_of_the_valence_band_top_percent": {"O 2p": 57, "Mn 3d": 39, "the rest": 3}, "shares_within_0.3_eV_of_the_conduction_band_bottom_percent": {"Mn 3d": 55, "O 2p": 35, "Ca 3d": 1, "the rest": 9}, "shares_of_the_highest_filled_state_percent": {"O 2p": 61, "Mn 3d": 36, "the rest": 3}, "shares_of_the_lowest_empty_state_percent": {"Mn 3d": 55, "O 2p": 33, "the rest": 11}, "other_spins_edge_below_the_valence_band_top_eV": 1.22, "other_spins_edge_above_the_conduction_band_bottom_eV": 1.78, "top_and_bottom_have_opposite_spins": false}, "ground_state": {"method": "r²SCAN+U", "program": "our DFT code", "energy_above_hull_meV_per_atom": 0, "magnetic_order": "ferromagnetic"}, "notes_on_the_results": {"notes": ["The remaining notes are on the crystal's structure and ground state.", "The gap depends on the magnetic order: on the k-points of the final runs in r²SCAN+U, an order with opposed spins at +19.2 meV per Mn has a gap about 0.4 eV wider than the given order's.", "The electrons with a U may settle in several states, and this is the lowest that a search found in this cell."]}, "run_times": {"this_property": ["Our DFT code, r²SCAN+U single point with density of states, 2 runs (80 atoms, 4×4×4 k-mesh, 7×7×7 k-mesh for the density of states, spin-polarised): 11 to 13 min each on 16 vCPUs (AMD EPYC).", "Of these, the runs added for the analysis of the shells (methods run: r²SCAN+U) used 3.3 vCPU-hours.", "Of these, the runs added for the analysis of the band edges (methods run: r²SCAN+U) used 2.9 vCPU-hours.", "A calculation may also rest on runs that weren't added for it."]}}